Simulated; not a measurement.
{"formula": "BaSr2CaS4", "space_group": "P2/m", "property": "orbital make-up of the electronic states", "method": {"name": "r²SCAN+rVV10, with Löwdin's projections of the states", "program": "our DFT code", "known_error": "In our tests on 61 crystals, our DFT code and VASP agreed within 0.05 eV on a centre and 1 point on a share nine times in ten, but another choice of orbitals often changes a share by 10 to 60% of itself, and typically moves a centre by 0.1 eV, or by 0.3 for an early metal's d and 0.7 for a metal's p."}, "notes": ["Our DFT code projects the states on free atoms' orbitals, made orthogonal by Löwdin's method, and our own script averages over energy, so counts and shares are approximate.", "A shell's centre is the mean energy of the middle 80% of its filled states, over all its element's atoms, and its marks are the means around their 10% and 90% points. Its count includes its share of the bonds, so a formally empty shell has one too.", "Energies are from the valence-band top, and states are counted down to −17 eV. A shell may have gaps between its marks, so its centre is a mean and needn't be a level. Weight in a distant band can pull a mark far out, and the centre too.", "The shares of the highest filled and the lowest empty state are means over any states that are degenerate with them. Those within 0.3 eV can differ, since a flatter band nearby can outweigh that state.", "The rest of the states lies in shells that aren't named, such as most elements' outer s, or in no orbital, as between the atoms. Most metals' empty p shells aren't projected on, so their neighbours' counts and shares take in part of that weight.", "The empty d shells of Ba, Sr and Ca are projected on for the shares, and not for the counts.", "The d shells of Ba, Sr and Ca are wide enough to take in part of the neighbours' states, so their weight in the filled states can be too high.", "These states are calculated without spin–orbit coupling, which would split Ba 5p.", "The remaining notes are on the crystal's structure and ground state.", "The gap in r²SCAN+rVV10 is typically 20 to 30% too narrow, by our tests."], "structure": {"cell": {"a": 7.394, "b": 4.269, "c": 7.409, "beta": 109.41}, "sites": [["Ba", "1a", 0, 0, 0], ["Sr", "1e", 0.5, 0.5, 0], ["Sr", "1g", 0.5, 0, 0.5], ["Ca", "1f", 0, 0.5, 0.5], ["S", "2m", 0.2464, 0, 0.737], ["S", "2n", 0.2554, 0.5, 0.2647]], "relaxed_in": "r²SCAN+rVV10", "starting_structure": "a calculated one from the Alexandria database"}, "values": {"filled_shells": {"Ba 5p": {"electrons_per_atom": 6.0, "centre_eV": -11.28, "lower_mark_eV": -12.0, "upper_mark_eV": -9.8}, "S 3p": {"electrons_per_atom": 5.5, "centre_eV": -1.11, "lower_mark_eV": -2.0, "upper_mark_eV": -0.5}}, "shares_within_0.3_eV_of_the_valence_band_top_percent": {"S 3p": 92, "Sr 4d": 3, "Ba 5d": 2, "Ca 3d": 1, "the rest": 3}, "shares_within_0.3_eV_of_the_conduction_band_bottom_percent": {"Sr 4d": 44, "Ba 5d": 31, "Ca 3d": 19, "S 3p": 2, "the rest": 3}, "shares_of_the_highest_filled_state_percent": {"S 3p": 97, "the rest": 3}, "shares_of_the_lowest_empty_state_percent": {"Sr 4d": 45, "Ba 5d": 33, "Ca 3d": 18, "the rest": 3}}, "ground_state": {"method": "r²SCAN+rVV10", "program": "our DFT code", "energy_above_hull_meV_per_atom": 47, "magnetic_order": "none"}, "notes_on_the_results": {"notes": ["The highest energy at which Ba 5p holds most of the states is −11.10 eV, with no empty range between that and the next filled states."]}, "run_times": {"this_property": ["Our DFT code, r²SCAN+rVV10 single point with density of states, 2 runs (8 atoms, 96 k-points, 832-point k-mesh for the density of states): 19 to 23 s each on 16 vCPUs (AMD EPYC).", "Of these, the runs added for the analysis of the shells (methods run: r²SCAN+rVV10) used 6.1 vCPU-minutes.", "Of these, the runs added for the analysis of the band edges (methods run: r²SCAN+rVV10) used 5.1 vCPU-minutes.", "A calculation may also rest on runs that weren't added for it."]}}